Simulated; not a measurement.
{"what": "the Ge 2p XPS line, atom by atom", "series": ["the Ge 2p line in this stack, by the atom's bonds and depth, with typical atoms of the commonest and the most unlike bondings", "the Ge 2p line of a film, from that of the Ge beside it, by the film", "the Ge 2p line of Ge in each bonding at an interface, from that of the Ge there, by the stack"], "stack": "GeO₂ on Ge(001) (model 2)", "model": "The clean cell has 192 atoms and is 11.4 × 11.4 Å in the plane. It repeats 18 Å of Ge and 10 Å of amorphous GeO₂, with no vacuum. In the plane the Ge has r²SCAN's lattice constant (a = 5.677 Å). The film is one small, fully bonded network of about 3.7 g/cm³, which stands in for the glass. The channel's atoms with one, two and three bonds to O number 3, 6 and 1 at interface 1, and 3, 3 and 4 at interface 2. The cell is one of 48 networks that were annealed by switching bonds under a model of springs, with four H atoms on chosen sorts of site. The learned potential PET-MAD relaxed the lowest, and r²SCAN chose among eight for a low energy, a clean gap, a small field in the channel and a usual density. The cell was aged until 47 anneals and pushes with PET-MAD proposed nothing that r²SCAN put 0.01 eV lower. r²SCAN then relaxed its atoms and its period. A real interface has many local structures, and this is only one.", "method": "XPS binding energies by ΔSCF in VASP 6.6.1, with plane waves to 420 eV and PAW potentials, in the screened hybrid HSE06, the meta-GGA r²SCAN and the GGA PBEsol, each self-consistent. A binding energy is the total energy with one core electron taken from one atom, less the ground state's, with the atoms held. The valence electrons relax about the hole. The hole is spherical and has no spin, and the other core electrons are frozen, so there are no multiplets, spin–orbit splittings, satellites or widths. The structures were relaxed beforehand in our DFT code's HSE06. The runs have the one k-point (¼, ¼, ¼). The electron leaves the cell, and the hole's periodic images are removed by this study's own solution of Komsa and Pasquarello's model, with the layers' calculated optical permittivities. That leaves a lone hole at its nearest interface, with the thick layer on each side going on for ever, and with any layer of under 8.5 Å between them as it is. No layer has free carriers. The PAW files are Ge_d_GW, H and O. VASP's warning from BRMIX comes once, as a charged cell's run starts from neutral atoms' densities, and is harmless there. Where mixing didn't settle, a run went on by direct minimisation, and any error from FEXCP is that first try's.", "known_errors": "Against measurements, this study's HSE06 values (r²SCAN's at metals) were off on average by 0.32 eV (28.4%) in 55 shifts of atoms at interfaces or defects (with the right sign in 50 of the 51 of 0.3 eV or more), 0.33 eV (12.1%) in 16 shifts between layers (with the right sign in 16 of the 16 of 0.3 eV or more) and 0.42 eV (42% of a typical shift of 1 eV) in 38 lines counted from another element's or from a metal's Fermi level. Our marks are 25% with nine right signs in ten for each of the first two groups, and 0.5 eV for the third. By those, the first misses. Without GeO₂'s values, whose miss led us to change Ge's PAW file, the first group was 0.29 eV (26.6%) off, and the first misses. 49 more measured values have no calculated one. A measured peak's assignment to a bonding is itself often inferred, and some were measured on another shell, as Ga's and Ge's 3d. Of the shifts in the first two groups, Ge's 5 were 0.70 eV (39%) off, too small. As a test of the frozen core, HSE06's shifts between gas molecules were set against all-electron ΔSCF in PySCF: Ge 2p was, on average over 4 shifts, 0.04 eV (1%) too large. In r²SCAN, a cell of twice the area moved six shifts in three clean stacks by up to 0.04 eV (4% of a shift of 1 eV), and a 4 × 4 mesh of k-points by up to 0.01. A shift between two layers includes this model's interface dipole. Its error can only be judged from the band offsets, which have the functional's own error too. In our DFT code's HSE06 its barrier for holes from Ge into amorphous GeO₂, as a mean over its interfaces, is 0.71 eV (18%) under the median of 3 laboratories' measurements, which span 0.9 eV.", "conventions": "A shift is positive where the binding energy is higher, and counts from a layer's mean line in the clean stack: Ge 2p from that of the Ge. A mean line is that of the layer's regular inner atoms, with their mean initial state and the mean screening of up to three of them. A shift's initial-state part is that of the core's Kohn–Sham level in the ground state, and its final-state part is the rest, which comes from how the hole is screened. Each binding energy is calculated as a difference from the same line in a gas. A shift uses no measured value. The valence edge of Ge is its bulk's, at the layer's middle in the clean stack, in each functional's own bands, and a crystal's includes spin–orbit coupling. Its distance from this cell's last filled level is our DFT code's, with r²SCAN's for PBEsol. A measurement from the Fermi level is higher by that level's height over the edge. An IAO charge is an atom's charge in our DFT code's intrinsic atomic orbitals, in HSE06, without the hole. Atoms keep their numbers in the clean stack. A depth counts from the plane that divides two layers, which an interface's own atoms can lie on either side of. Both interfaces are Ge(001) under GeO₂.", "mean_lines": [{"line": "Ge 2p", "layer": "Ge", "inner_atoms": 67, "of_which_a_hole_counts_in_the_mean": 1, "shift_eV": "the zero", "Ge 2p binding energy from the valence edge of Ge, less that of gaseous GeH₄ from the vacuum, eV": {"HSE06": -7.54, "r²SCAN": -7.46, "PBEsol": -7.23}, "standard_deviation_of_their_initial_state_shifts_in_PBEsol_eV": 0.06, "slope_of_the_layer's_initial_state_shifts_along_z_in_PBEsol_eV_per_nm": 0.01, "part of the line that is screening by the other layers, in the continuum model, eV": 0.02}, {"line": "Ge 2p", "layer": "amorphous GeO₂", "inner_atoms": 12, "of_which_a_hole_counts_in_the_mean": 3, "shift_eV": {"HSE06": 2.24, "r²SCAN": 2.2, "PBEsol": 2.02}, "Ge 2p binding energy from the valence edge of Ge, less that of gaseous GeH₄ from the vacuum, eV": {"HSE06": -5.3, "r²SCAN": -5.26, "PBEsol": -5.21}, "standard_deviation_of_their_initial_state_shifts_in_PBEsol_eV": 0.08, "slope_of_the_layer's_initial_state_shifts_along_z_in_PBEsol_eV_per_nm": 0.16, "part of the line that is screening by the other layers, in the continuum model, eV": -0.23}], "atoms_with_a_hole": [{"atom": "Ge94", "place": "2.5 Å into the Ge from interface 1", "bonds_angstrom": {"O138": 1.752, "O184": 1.762, "Ge87": 2.414, "Ge88": 2.423}, "iao_charge": 0.9, "Ge 2p shift, eV": {"HSE06": 0.61, "r²SCAN": 0.61, "PBEsol": 0.52}, "parts_of_PBEsol's_shift_eV": {"initial_state": -0.11, "final_state": 0.63}}, {"atom": "Ge90", "place": "2.3 Å into the Ge from interface 1", "bonds_angstrom": {"H98": 1.535, "Ge97": 2.402, "Ge81": 2.423, "Ge82": 2.433}, "iao_charge": 0.01, "Ge 2p shift, eV": {"HSE06": -0.14, "r²SCAN": -0.12, "PBEsol": -0.15}, "parts_of_PBEsol's_shift_eV": {"initial_state": -0.31, "final_state": 0.16}}, {"atom": "Ge106", "place": "0.5 Å into the amorphous GeO₂ from interface 1", "bonds_angstrom": {"O134": 1.758, "O153": 1.788, "Ge97": 2.436, "Ge2": 2.543}, "iao_charge": 0.88, "Ge 2p shift, eV": {"HSE06": 0.82, "r²SCAN": 0.79, "PBEsol": 0.7}, "parts_of_PBEsol's_shift_eV": {"initial_state": 0.04, "final_state": 0.66}}, {"atom": "Ge99", "place": "1.1 Å into the amorphous GeO₂ from interface 1", "bonds_angstrom": {"H100": 1.524, "O133": 1.765, "O165": 1.767, "Ge96": 2.446}, "iao_charge": 0.96, "Ge 2p shift, eV": {"HSE06": 0.85, "r²SCAN": 0.86, "PBEsol": 0.75}, "parts_of_PBEsol's_shift_eV": {"initial_state": -0.26, "final_state": 1.01}}, {"atom": "Ge110", "place": "1.6 Å into the amorphous GeO₂ from interface 1", "bonds_angstrom": {"O170": 1.726, "O153": 1.735, "O172": 1.745, "O135": 1.747}, "iao_charge": 1.66, "Ge 2p shift, eV": {"HSE06": 1.98, "r²SCAN": 1.93, "PBEsol": 1.74}, "parts_of_PBEsol's_shift_eV": {"initial_state": 0.16, "final_state": 1.58}}, {"atom": "Ge108", "place": "4.4 Å into the amorphous GeO₂ from interface 1", "bonds_angstrom": {"O166": 1.736, "O190": 1.737, "O189": 1.748, "O140": 1.75}, "iao_charge": 1.67, "Ge 2p shift, eV": {"HSE06": 2.17, "r²SCAN": 2.13, "PBEsol": 1.96}, "parts_of_PBEsol's_shift_eV": {"initial_state": 0.03, "final_state": 1.93}}, {"atom": "Ge3", "place": "4.8 Å into the amorphous GeO₂ from interface 1", "bonds_angstrom": {"O178": 1.735, "O191": 1.742, "O160": 1.748, "O183": 1.77}, "iao_charge": 1.66, "Ge 2p shift, eV": {"HSE06": 2.23, "r²SCAN": 2.18, "PBEsol": 1.99}, "parts_of_PBEsol's_shift_eV": {"initial_state": 0.06, "final_state": 1.93}}, {"atom": "Ge129", "place": "5.0 Å into the amorphous GeO₂ from interface 1", "bonds_angstrom": {"O143": 1.721, "O187": 1.726, "O183": 1.746, "O173": 1.766}, "iao_charge": 1.65, "Ge 2p shift, eV": {"HSE06": 2.29, "r²SCAN": 2.24, "PBEsol": 2.05}, "parts_of_PBEsol's_shift_eV": {"initial_state": 0.11, "final_state": 1.94}}, {"atom": "Ge7", "place": "0.2 Å into the amorphous GeO₂ from interface 2", "bonds_angstrom": {"O132": 1.753, "O182": 1.765, "O142": 1.775, "Ge12": 2.434}, "iao_charge": 1.32, "Ge 2p shift, eV": {"HSE06": 1.4, "r²SCAN": 1.36, "PBEsol": 1.21}, "parts_of_PBEsol's_shift_eV": {"initial_state": 0.2, "final_state": 1.01}}, {"atom": "Ge5", "place": "0.2 Å into the Ge from interface 2", "bonds_angstrom": {"H103": 1.517, "Ge14": 2.46, "Ge6": 2.479, "Ge13": 2.524}, "iao_charge": 0.04, "Ge 2p shift, eV": {"HSE06": 0.24, "r²SCAN": 0.23, "PBEsol": 0.19}, "parts_of_PBEsol's_shift_eV": {"initial_state": 0.0, "final_state": 0.19}}, {"atom": "Ge12", "place": "1.4 Å into the Ge from interface 2", "bonds_angstrom": {"Ge7": 2.434, "Ge20": 2.454, "Ge17": 2.46, "Ge112": 2.53}, "iao_charge": -0.11, "Ge 2p shift, eV": {"HSE06": 0.08, "r²SCAN": 0.07, "PBEsol": 0.07}, "parts_of_PBEsol's_shift_eV": {"initial_state": 0.03, "final_state": 0.04}}, {"atom": "Ge16", "place": "1.6 Å into the Ge from interface 2", "bonds_angstrom": {"O102": 1.774, "Ge21": 2.424, "Ge24": 2.446, "Ge93": 2.456}, "iao_charge": 0.43, "Ge 2p shift, eV": {"HSE06": 0.58, "r²SCAN": 0.57, "PBEsol": 0.52}, "parts_of_PBEsol's_shift_eV": {"initial_state": 0.16, "final_state": 0.36}}, {"atom": "Ge49", "place": "8.6 Å into the Ge from interface 2", "bonds_angstrom": {"Ge59": 2.447, "Ge41": 2.448, "Ge58": 2.459, "Ge44": 2.463}, "iao_charge": 0.0, "Ge 2p shift, eV": {"HSE06": 0.0, "r²SCAN": 0.0, "PBEsol": 0.0}, "parts_of_PBEsol's_shift_eV": {"initial_state": 0.0, "final_state": 0.0}}], "agreement_of_the_functionals_on_those_shifts": {"margin": 0.1, "all methods": {"on_each_atom's_sign": {"agree": 11, "disagree": 0, "too_close_to_tell": 2}, "on_each_pair's_order": {"agree": 72, "disagree": 0, "too_close_to_tell": 6}}, "r²SCAN against HSE06": {"on_each_atom's_sign": {"agree": 11, "disagree": 0, "too_close_to_tell": 2}, "on_each_pair's_order": {"agree": 73, "disagree": 0, "too_close_to_tell": 5}, "mean_difference": -0.02, "mean_absolute_difference_as_percent_of_the_mean_size": 2.4, "mean_absolute_difference_in_changes_between_atoms_as_percent_of_their_mean_size": 2.7}, "PBEsol against HSE06": {"on_each_atom's_sign": {"agree": 11, "disagree": 0, "too_close_to_tell": 2}, "on_each_pair's_order": {"agree": 72, "disagree": 0, "too_close_to_tell": 6}, "mean_difference": -0.12, "mean_absolute_difference_as_percent_of_the_mean_size": 11.7, "mean_absolute_difference_in_changes_between_atoms_as_percent_of_their_mean_size": 10.4}}, "PBEsol's initial-state shifts of all the Ge atoms, with no hole": [{"layer": "Ge", "bonded_to": "four Ge", "atoms": 80, "mean_eV": -0.01, "range_eV": [-0.22, 0.11]}, {"layer": "Ge", "bonded_to": "three Ge and one H", "atoms": 2, "mean_eV": -0.15, "range_eV": [-0.31, 0.0]}, {"layer": "Ge", "bonded_to": "three Ge and one O", "atoms": 6, "mean_eV": 0.08, "range_eV": [-0.1, 0.17]}, {"layer": "Ge", "bonded_to": "two Ge and two O", "atoms": 8, "mean_eV": 0.14, "range_eV": [-0.11, 0.29]}, {"layer": "Ge", "bonded_to": "two O, one Ge and one H", "atoms": 1, "mean_eV": -0.26}, {"layer": "Ge", "bonded_to": "three O and one Ge", "atoms": 5, "mean_eV": 0.08, "range_eV": [-0.09, 0.29]}, {"layer": "amorphous GeO₂", "bonded_to": "four O", "atoms": 22, "mean_eV": 0.09, "range_eV": [-0.12, 0.32]}], "median minutes for one hole on 32 CPUs, with each functional starting from the last one's orbitals": {"PBEsol": 7.0, "r²SCAN": 7.3, "HSE06": 50.4}, "run_times": ["single points of the ground state in VASP, in PBEsol, then r²SCAN, then HSE06 (192 atoms): 7,122 s on 32 vCPUs (AMD EPYC).", "single points with a core hole in VASP, in PBEsol, then r²SCAN, then HSE06, 13 runs (192 atoms): 3,281 to 6,575 s each on 32 vCPUs (AMD EPYC, Intel Xeon)."]}